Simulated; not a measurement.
{"formula": "Ba2CaAlSn2", "space_group": "Ibam", "property": "orbital make-up of the electronic states", "method": {"name": "r²SCAN, with Löwdin's projections of the states", "program": "our DFT code", "known_error": "In our tests on 61 crystals, our DFT code and VASP agreed within 0.05 eV on a centre and 1 point on a share nine times in ten, but another choice of orbitals often changes a share by 10 to 60% of itself, and typically moves a centre by 0.1 eV, or by 0.3 for an early metal's d and 0.7 for a metal's p."}, "notes": ["Our DFT code projects the states on free atoms' orbitals, made orthogonal by Löwdin's method, and our own script averages over energy, so counts and shares are approximate.", "A shell's centre is the mean energy of the middle 80% of its filled states, over all its element's atoms, and its marks are the means around their 10% and 90% points. Its count includes its share of the bonds, so a formally empty shell has one too.", "Energies are from the Fermi level, and states are counted down to −17 eV. A shell may have gaps between its marks, so its centre is a mean and needn't be a level. Weight in a distant band can pull a mark far out, and the centre too.", "Densities of states are of both spins, and are converged to about 5%, except beside narrow peaks and in dips. Those at the Fermi level are averaged over about 0.1 eV, so beside a steep edge they take in its tail.", "The rest of the states lies in shells that aren't named, such as most elements' outer s, or in no orbital, as between the atoms. Most metals' empty p shells aren't projected on, so their neighbours' counts and shares take in part of that weight.", "The empty d shells of Ba and Ca are projected on for the shares, and not for the counts.", "The d shells of Ba and Ca are wide enough to take in part of the neighbours' states, so their weight at the Fermi level can be too high.", "These states are calculated without spin–orbit coupling, which would split Ba 5p and Sn 5p."], "structure": {"cell": {"a": 7.261, "b": 15.839, "c": 7.314}, "sites": [["Ba", "8j", 0.2301, 0.3309, 0], ["Ca", "4a", 0, 0, 0.25], ["Al", "4b", 0.5, 0, 0.25], ["Sn", "8j", 0.2269, 0.6022, 0]], "relaxed_in": "r²SCAN", "starting_structure": "a calculated one from the Alexandria database"}, "values": {"filled_shells": {"Ba 5p": {"electrons_per_atom": 6.0, "centre_eV": -14.68, "lower_mark_eV": -14.8, "upper_mark_eV": -14.6}, "Al 3p": {"electrons_per_atom": 2.1, "centre_eV": -3.61, "lower_mark_eV": -8.0, "upper_mark_eV": -1.5}, "Sn 5s": {"electrons_per_atom": 1.6, "centre_eV": -7.39, "lower_mark_eV": -8.6, "upper_mark_eV": -4.2}, "Sn 5p": {"electrons_per_atom": 3.9, "centre_eV": -2.08, "lower_mark_eV": -4.3, "upper_mark_eV": -1.1}}, "states_at_the_fermi_level_per_eV_per_atom": 0.52, "mean_states_per_eV_per_atom_in_ranges_from_the_fermi_level": {"−1.5 to 0 eV": 0.4, "−0.3 to 0 eV": 0.43, "0 to 0.3 eV": 0.7, "0 to 1.5 eV": 0.89}, "shares_at_the_fermi_level_percent": {"Ba 5d": 51, "Ca 3d": 12, "Sn 5p": 11, "Al 3p": 7, "Sn 5s": 1, "the rest": 18}, "states_at_the_fermi_level_per_eV_per_atom_of_its_element": {"Ba 5d": 0.8, "Ca 3d": 0.36, "Al 3p": 0.22, "Sn 5s": 0.013, "Sn 5p": 0.16}}, "ground_state": {"method": "r²SCAN", "program": "our DFT code", "energy_above_hull_meV_per_atom": 107, "magnetic_order": "none"}, "notes_on_the_results": {"notes": ["Within 1.5 eV of the Fermi level the density of states, per eV and atom and averaged over about 0.1 eV, is highest (1.25) at +1.00 eV. Within 1.5 eV of the Fermi level it is lowest (0.022) at −0.70 eV."]}, "run_times": {"this_property": ["Our DFT code, r²SCAN single point with density of states, 2 runs (12 atoms, 6×6×6 k-mesh, 10×10×10 k-mesh for the density of states): 76 to 95 s each on 16 vCPUs (Intel Xeon).", "Of these, the runs added for the analysis of the shells (methods run: r²SCAN) used 20 vCPU-minutes.", "Of these, the runs added for the analysis of the Fermi level (methods run: r²SCAN) used 25 vCPU-minutes.", "A calculation may also rest on runs that weren't added for it."]}}